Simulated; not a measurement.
{"step": "SiF3CH3* → CH3* + SiF3*", "face": "tetragonal MoSi₂(112)", "about": "Part of a network of reactions for the thermal atomic layer deposition of MoSi2 on itself. The slab was cut from the crystal at rev-vdW-DF2's lattice (a = 3.215, c = 7.867 Å), and is 8.3 Å thick, with its lowest 57% of atoms held and Si outermost. In rev-vdW-DF2 it had the lowest surface energy of 19 endings of 9 low-index faces that aren't polar, each in its smallest cell, at chemical potentials midway between those of the film's equilibria with its two neighbouring solids. In rev-vdW-DF2's tests of this slab with Cl, CO and an adatom, a finer k-mesh than the energies' moved an energy of adsorption by up to 0.02 eV (1.8%), a wider cell (where the site was the same) by 0.03 eV (2.3%), and more held layers by 0.09 eV (7.4%), where the percentages are of those energies' mean size. Its outer atoms shift off their symmetric places, in patterns that lie within 0.02 eV a cell of one another. The film is taken to be this form of the crystal, though it may grow in another, or be amorphous.", "method": "Plane-wave PAW DFT in our DFT code. rev-vdW-DF2 made the structures and vibrations, from starts that learned potentials proposed, and r²SCAN+rVV10, optB88-vdW and RPBE are single points on those structures. optB88-vdW is close kin to rev-vdW-DF2, so their agreement shows little, and RPBE has no dispersion, so it binds large fragments too weakly. A star marks what is adsorbed. Each fragment is alone in its cell on a clean face, where a film that grows is crowded and rough. Energies are electronic, with no zero-point energy unless they say so. The slab is Mo24Si60, with its lowest 48 atoms held, in a cell of 1.24 nm² by 27.5 Å, with a dipole correction. Its k-mesh is 2×2 shifted for structures and 3×3 for energies, which are extrapolated from a Gaussian smearing of 0.2 eV. Each energy had a search for lower electronic states. rev-vdW-DF2's also tested for a magnet, and the other methods have spin only where it found one. Wavenumbers are with the slab held still, so by the reduced mass the stretch of a bond to one of its atoms is too low, by up to about half where that atom is much the lighter. Reactants and products are each at their lowest found, and apart, from runs that aren't among those timed here. For a metal complex that any cycle doses, a whole silane, H2, O2, O3 and N2O, that is only among the forms in which it lands from the gas. Free molecules and solids were relaxed in rev-vdW-DF2 too, in cells and meshes of their own, and each method has one cutoff for them and the slab. Atoms count as bonded within 1.22 times the sum of their covalent radii plus 0.1 Å, and hollows of different stacking aren't told apart.", "search": "The learned potential PET-MAD began 18 scans and 40 guesses with the bonds half made, and refined the lowest, which it also tried at 24 other places. Another learned potential climbed from 32 copies of the lowest tops. DFT tried 4 of the lowest paths, and a lower one may exist. Moves between sites and conformers are taken to be faster than the step. One calculator jumped between all these structures, which is the likely cause of any warning on its trajectory's energy.", "known_errors": ["Against 15 barriers of small molecules on Ru, Rh, Ir and NiAl, derived from measurements (three are those of functionals that match molecular beams, one of them RPBE), the mean absolute error was 0.41 eV (46% of the mean size) in rev-vdW-DF2, 0.50 (55%) in r²SCAN+rVV10, 0.35 (39%) in optB88-vdW and 0.16 (18%) in RPBE. On average rev-vdW-DF2 put the 7 from the gas 0.56 eV (77%) too low, the 5 splittings on the surface 0.29 eV (31%) too low and the 3 recombinations 0.28 eV (22%) too high. In rev-vdW-DF2, 29 differences between them of over 0.2 eV (0.87 on average) were 58% off, and 86% had the right sign. So rev-vdW-DF2 missed our pass mark (0.2 eV and 25%, with differences under 50% off and 85% right in sign). RPBE met it. Trends between faces are barely tested. No measured case had a halogen, a precursor or a large ligand, or was on Mo or a silicide.", "A random 162 steps were searched again on PET-MAD alone, about three times as hard and from another seed. In rev-vdW-DF2 its top was over 0.1 eV lower (about 14% of a typical barrier) in 24, and that much higher in 11. Only 10 of the lower ones were converged saddles that lead to the products, and those were at most 0.5 eV lower.", "As a test of the program alone, VASP made r²SCAN+rVV10 single points on the same structures for 1099 steps of smaller fragments without spin. Its barriers differed from our DFT code's by a mean 0.004 eV (0.6% of their mean size), and by at most 0.03."], "outcome": "The top is a saddle that was converged on DFT's forces, with a negative curvature along its mode. DFT relaxations from its two sides gave the structures before and after it. Those could stop at 0.05 eV/Å, so either may be a shelf and no true minimum.", "top_above_the_reactants_eV": {"rev-vdW-DF2": 1.58, "r²SCAN+rVV10": 1.68, "optB88-vdW": 1.61, "RPBE": 1.82, "range": "0.24 eV, 14% of their mean size (0.10 eV without RPBE)"}, "top_above_the_free_molecule_eV": {"rev-vdW-DF2": 1.28, "r²SCAN+rVV10": 1.34, "optB88-vdW": 1.22, "RPBE": 1.92, "range": "0.70 eV, 49% of their mean size (0.12 eV without RPBE)", "signs": "agree"}, "reaction_energy_eV": {"rev-vdW-DF2": -0.83, "r²SCAN+rVV10": -0.93, "optB88-vdW": -0.83, "RPBE": -0.79, "range": "0.14 eV, 17% of their mean size (0.10 eV without RPBE)", "signs": "agree"}, "rates": {"about": "By transition-state theory, at kT/h over the highest in free energy of the top and the two sides, with no tunnelling, diffusion or count of equivalent paths. Where two fragments meet, a constant is per site, and is to be multiplied by both coverages. The adsorbate's atoms vibrate harmonically on a rigid slab, with imaginary modes and those under 50 cm⁻¹ raised to that, which understates the entropy of what is loosely bound.", "°C": [200, 300, 400], "forward": {"rev-vdW-DF2_zero_point_change_to_the_top_eV": -0.05, "rev-vdW-DF2_prefactor_over_the_top_at_300_°C_per_s": "2.9e+11", "log10_rate_constant_per_s": {"rev-vdW-DF2": [-4.9, -2.0, 0.0], "r²SCAN+rVV10": [-5.9, -2.8, -0.7], "optB88-vdW": [-5.1, -2.2, -0.2], "RPBE": [-7.4, -4.1, -1.7], "range": [2.5, 2.1, 1.7], "range_without_RPBE": [1.0, 0.8, 0.7]}}, "backward": {"rev-vdW-DF2_zero_point_change_to_the_top_eV": -0.03, "rev-vdW-DF2_prefactor_over_the_top_at_300_°C_per_s": "1.6e+12", "log10_rate_constant_per_s": {"rev-vdW-DF2": [-13.2, -8.7, -5.6], "r²SCAN+rVV10": [-15.3, -10.5, -7.1], "optB88-vdW": [-13.4, -8.9, -5.8], "RPBE": [-15.3, -10.5, -7.1], "range": [2.1, 1.8, 1.5], "range_without_RPBE": [2.1, 1.8, 1.5]}}, "from_the_gas": {"about": "Of an ideal gas that is trapped at every collision, and then either leaves or takes this step, on 15 sites a nm².", "collisions_per_site_and_s_at_10_Pa": [8100.0, 7300.0, 6800.0], "log10_chance_per_collision": {"rev-vdW-DF2": [-17.7, -15.2, -13.4], "r²SCAN+rVV10": [-18.3, -15.7, -13.8], "optB88-vdW": [-17.1, -14.7, -13.0], "RPBE": [-24.5, -20.8, -18.2], "range": [7.4, 6.1, 5.2], "range_without_RPBE": [1.2, 1.0, 0.8]}}}, "in_rev-vdW-DF2": {"apart": {"SiF3CH3*": "no bond to the slab", "CH3*": "C to 1 Si", "SiF3*": "Si to 1 Si"}, "along_the_path": {"before": {"eV_against_the_top_on_the_structures_mesh": -1.63, "parting_C1–Si5_Å": 1.83, "bonded": "no bond to the slab"}, "top": {"eV_against_the_top_on_the_structures_mesh": 0.0, "parting_C1–Si5_Å": 2.23, "bonded": "Si to 1 Si"}, "after": {"eV_against_the_top_on_the_structures_mesh": -2.39, "parting_C1–Si5_Å": 4.25, "bonded": "C to 1 Si; Si to 1 Si"}}, "at_the_top": {"bonds_to_the_slab_Å": {"Si5–Si(s)": [2.47]}, "own_bonds_Å": {"C1–H2": 1.09, "C1–H3": 1.09, "C1–H4": 1.09, "C1–Si5": 2.23, "Si5–F6": 1.61, "Si5–F7": 1.62, "Si5–F8": 1.65}, "bader_charge_e": -0.33, "bader_charges_e": {"C1": -0.45, "H2": 0.06, "H3": 0.04, "H4": 0.03, "Si5": 2.55, "F6": -0.85, "F7": -0.85, "F8": -0.85}, "work_function_eV": {"clean": 4.58, "with_it": 5.46}, "largest_move_of_a_slab_atom_Å": 0.29, "wavenumbers_cm-1": "392i 25 56 61 114 125 154 245 257 328 334 361 411 639 725 748 786 844 891 1282 1381 2959 3113 3144", "structure_Å": "C1 0.00 0.00 2.13; H2 -0.10 0.63 3.02; H3 -0.81 -0.71 1.95; H4 0.61 0.41 1.32; Si5 1.57 -1.52 2.58; F6 0.58 -2.10 3.72; F7 2.51 -0.30 3.10; F8 2.71 -2.72 2.69; Si(s) 1.59 -2.02 0.16"}}, "notes": ["SiF3CH3* is taken as it lands from the gas, with no full bond from its Si to the slab. A form with one may be much lower, and may be the one in which it lands on another face.", "In RPBE the reactant lies above the free molecule at this structure, so that method's rates here mean little."], "run_times": ["a search for a fragment's poses with the learned potential PET-MAD (92 atoms): 729 s on 16 vCPUs (AMD EPYC).", "a search for a step's saddles with the learned potential PET-MAD (92 atoms): 3,270 s on 16 vCPUs (AMD EPYC).", "rev-vdW-DF2 search for a saddle and its ends in our DFT code, with the learned potential PET-MAD choosing the steps, 2 runs (92 atoms): 575 to 1,009 s each on 16 vCPUs (AMD EPYC).", "rev-vdW-DF2 relaxation of a slab in our DFT code (84 atoms): 23 s on 16 vCPUs (AMD EPYC).", "rev-vdW-DF2 single point on a slab in our DFT code, with a search for lower electronic states, 3 runs (84 to 92 atoms): 18 to 305 s each on 16 vCPUs (AMD EPYC).", "r²SCAN+rVV10 single point on a slab in our DFT code, with a search for lower electronic states, 2 runs (84 to 92 atoms): 123 to 153 s each on 16 vCPUs (AMD EPYC).", "optB88-vdW single point on a slab in our DFT code, with a search for lower electronic states, 2 runs (84 to 92 atoms): 34 to 54 s each on 16 vCPUs (AMD EPYC).", "RPBE single point on a slab in our DFT code, with a search for lower electronic states, 2 runs (84 to 92 atoms): 23 to 40 s each on 16 vCPUs (AMD EPYC).", "searches for saddles and their ends with a learned potential, and not DFT (92 atoms): 30 s on one shared H100.", "rev-vdW-DF2 force constants of an adsorbate by finite differences in our DFT code, 2 runs (92 atoms): 381 to 504 s each on 16 vCPUs (AMD EPYC)."]}